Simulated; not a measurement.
{"formula": "KNdS2", "space_group": "R-3m", "property": "point defect", "of": {"defect": "interstitial K"}, "method": {"name": "DD-RSH-CAM supercell at one k-point, with the atoms held where r²SCAN+rVV10 left them after a search in PBEsol, and corrected for its size", "program": "VASP 6.6.1, with our DFT code for the band gap and the permittivities, and pydefect 0.10.1 for the correction"}, "notes": ["Charges from +1 to −1 were calculated, in a supercell of 48 atoms whose images lie 11.3 Å apart. There, at one mean-value k-point, away from Γ, VASP relaxed six defect structures with PBEsol, and then, with r²SCAN+rVV10, the best at each charge that the defect held. A relaxation stops, often at its first step in the second functional, once it is predicted to gain under 4 meV more in the first or 8 meV in the second, and that gain is counted. One that runs out of steps may have up to 50 meV left. The size correction (after Kumagai and Oba) uses a static permittivity of 7.2 to 14.5 by axis.", "VASP then ran DD-RSH-CAM on two of the defect's structures and on the perfect cell, with the atoms held. Those are the states that were stable in r²SCAN or might become so, and the hybrid hasn't tested any other charge. The valence-band top is the perfect cell's highest level, moved by r²SCAN's step from its k-point to the true top, and the gap of 3.9 eV is DD-RSH-CAM's by our DFT code. The 4f electrons of Nd are held in the core, so any band edge, level or trapping that they would bring is left out. DD-RSH-CAM's share of exact exchange falls from 100% at short range to 22% at long range, which is the inverse of the crystal's electronic permittivity, and is half way between at 0.4 Å.", "Only its likeliest places were calculated, so a lower one may have been missed. Only the nearest neighbours are listed, so longer bonds may be left out.", "A shallow level's depth isn't the hybrid's own, since the model takes its mass and permittivity from the study in r²SCAN.", "The remaining notes are on the crystal's structure and ground state.", "Nd is calculated as trivalent, with its 4f electrons held in the core, so their moment and levels are left out. Its PAW file is pslibrary's, regenerated with an added f projector that was set by agreement with VASP.", "The gap in r²SCAN+rVV10 is usually too narrow, but the 4f levels that are left out, above all Pr's and Tb's, can really lie inside a wide gap, and make the real one narrower still."], "caution": "Some of these results are doubtful; see the notes after them.", "values": {"host_band_gap_eV": 3.87, "stable_charges": [1, 0], "transition_levels": [{"charges": "+1/0", "above_valence_band_eV": 3.81, "below_conduction_band_eV": 0.06, "kind": "shallow donor"}]}, "structure": {"cell": {"a": 4.17, "c": 21.857}, "sites": [["K", "3a", 0, 0, 0], ["Nd", "3b", 0, 0, 0.5], ["S", "6c", 0, 0, 0.237]], "relaxed_in": "r²SCAN+rVV10", "starting_structure": "a measured one from the Crystallography Open Database"}, "ground_state": {"method": "r²SCAN+rVV10", "program": "our DFT code", "energy_above_hull_meV_per_atom": 0, "magnetic_order_without_4f_moments": "none"}, "notes_on_the_results": {"notes": ["As the Fermi level rises through the gap, the defect's charge goes from +1 to 0. (+1/0) is shallow: no deeper state of its electron was found, and a hydrogen-like model with a calculated band mass of 0.55 free-electron masses binds it by roughly 0.057 eV. No negative state was found to be stable in the gap.", "Counting from the valence-band top, the study from r²SCAN+rVV10's energies, in HSE06's gap of 3.1 eV, has (+1/0) shallow, about 0.057 eV from the conduction-band bottom by a hydrogen-like model.", "At a charge of +1, it has 4 S at 2.80 to 2.93 Å, 3 K at 2.93 Å and 1 Nd at 3.37 Å.", "In DD-RSH-CAM some of the charge is in a band at a charge of 0, so that state is left out.", "These further numbers aren't settled. A state at a charge of 0 isn't counted, since some of the charge is in a band. If it is counted, then by DD-RSH-CAM's own states, at +1 and 0, (+1/0) lies 0.40 eV below the conduction-band bottom. The energy of so spread an electron depends on the cell. At its one k-point, the perfect crystal's lowest empty level lies 0.05 eV above the conduction-band bottom, and the electron gains up to 0.36 eV by exchange with itself.", "The remaining notes are on the crystal's structure and ground state.", "Learned potentials relaxed some other structures of this formula and put them higher, and DFT didn't calculate them, so one may still be lower."], "on_the_method": {"known_error": "This sort of defect wasn't checked systematically, but donors' levels deeper than 0.1 eV were 0.4 eV from measured ones on average, and anion vacancies' 0.2 eV."}}, "run_times": {"this_property": ["Our DFT code, r²SCAN DFPT permittivity and Born charges with their ground state (4 atoms, 108 k-points, 144-point k-mesh for the field's response in a reduced basis, 400-point k-mesh for the sum of the electric susceptibility): 47 s on 4 vCPUs (AMD EPYC).", "Our DFT code, RPA@r²SCAN dielectric matrix at one q-point with its ground state (4 atoms, 4 k-points, 985 empty bands, 150 eV screening cutoff): 8 s on 16 vCPUs (Intel Xeon).", "Our DFT code, DD-RSH-CAM single point (4 atoms, 108 k-points): 18 s on 16 vCPUs (Intel Xeon).", "Our DFT code, r²SCAN single point, 2 runs (4 atoms): 9 s (108 k-points) and 13 s (392 k-points) on 4 vCPUs (Intel Xeon).", "Our DFT code, r²SCAN single point with band energies, 3 runs (4 atoms): from 6 s (108 k-points, bands at 8 k-points) to 12 s (196 k-points, bands at 4 k-points) on 4 vCPUs (Intel Xeon), summing to 28 s.", "Our DFT code, HSE06 single point (4 atoms, 108 k-points): 22 s on 16 vCPUs (Intel Xeon).", "Our DFT code, r²SCAN DFPT Γ-point phonons, permittivity and Born charges with their ground state (4 atoms, 108 k-points, 144-point k-mesh for the field's response in a reduced basis, 400-point k-mesh for the sum of the electric susceptibility): 4.4 min on 4 vCPUs (Intel Xeon).", "pydefect, finite-size charge corrections, 7 runs: 2 to 4 s each on 4 vCPUs, summing to 21 s.", "Its runs, timed or not, include those on the perfect crystal, and the semilocal search for the defect's structures."]}}